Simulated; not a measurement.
{"formula": "PrNi2As2", "space_group": "I4/mmm", "property": "surface energy and work function", "of": {"face": "(1 0 3)", "termination": "Ni, with As at 0.40 Å beneath it as cut"}, "method": {"name": "r²SCAN on a slab", "program": "our DFT code", "known_error": "In our r²SCAN tests, work functions were 0.2 eV too low on average and up to 0.7 (37 faces of 16 crystals), and five elements' mean surface energies within 21% of measurement; compounds' are untested."}, "notes": ["The slab has no spin, so any moment that Ni would take up at the face is left out.", "The surface stress is rough: in our test on one face of a metal, it went from 0.8 to 1.9 N/m with the mesh and the thickness.", "The slab is bare and stoichiometric. A learned potential (PET-OMat) chose its cut and starting positions, from which r²SCAN relaxed it. A reconstruction may have been missed, and no other thickness was tried.", "The remaining notes are on the crystal's structure and ground state.", "A real form can lie above another if it is made at high pressure or temperature. DFT can also misrank two forms, as r²SCAN puts rutile above anatase, and hcp Co above bcc.", "Pr is calculated as trivalent, with its 4f electrons held in the core, so their moment and levels are left out. Its PAW file is pslibrary's, regenerated with an added f projector that was set by agreement with VASP."], "caution": "The crystal's structure or ground state is in some doubt; see the notes after the results.", "values": {"surface_energy_J_per_m2": 0.71, "work_function_eV": 3.91, "tensile_surface_stress_averaged_over_directions_N_per_m": 1.2, "outer_atoms_move_out_from_slab_middle_A": {"Ni": -0.43}}, "structure": {"cell": {"a": 4.099, "c": 10.04}, "sites": [["Pr", "2a", 0, 0, 0], ["Ni", "4d", 0, 0.5, 0.25], ["As", "4e", 0, 0, 0.365]], "relaxed_in": "r²SCAN", "starting_structure": "a calculated one from the Materials Project", "slab": {"atoms": 30, "thickness_A": 15.6, "surface_cell": {"a": 4.1, "b": 8.2, "gamma": 104.5}}}, "ground_state": {"method": "r²SCAN", "program": "our DFT code", "energy_above_hull_meV_per_atom": 22, "magnetic_order_without_4f_moments": "none"}, "notes_on_the_results": {"notes": ["The cut breaks 18.4 Pr–Ni (3.24 Å), 12.3 Pr–As (3.20 Å), 6.1 Ni–As (2.35 Å), 6.1 Ni–Ni (2.90 Å) and 3.1 As–As (2.71 Å) bonds per nm², for the two new faces together.", "The remaining notes are on the crystal's structure and ground state.", "The crystal lies 22 meV per atom above another structure of this formula, one from the Materials Project in space group P4/nmm."]}, "run_times": {"this_property": ["The learned potential PET-OMat, first guess at the structure, which DFT may not use (5 atoms): 9 s on 4 vCPUs (Intel Xeon).", "The learned potential PET-OMat, screening and relaxations of candidate slabs, 3 runs (at most 112 atoms): from 42 s (1 face) to 2.5 min (12 faces) on 16 vCPUs (AMD EPYC), summing to 3.9 min.", "Our DFT code, r²SCAN relaxation in a fixed cell, 4 runs (cell with vacuum): from 46 s to 2.0 min (both of those: 30 atoms, 45 k-points, 4 steps) on 16 vCPUs (Intel Xeon), summing to 5.7 min.", "Our DFT code, r²SCAN single point, 5 runs: from 55 s (20 atoms, 196 k-points, cell with vacuum) to 2.2 min (30 atoms, 98 k-points, cell with vacuum) on 16 vCPUs (Intel Xeon), summing to 7.2 min.", "Our DFT code, r²SCAN single point, 2 runs (5 atoms): 78 s (3,528 k-points) and 96 s (2,450 k-points) on 4 vCPUs (Intel Xeon).", "Together these used 4.7 vCPU-hours.", "These runs were for 4 cuts of its faces together."]}}